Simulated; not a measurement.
{"formula": "LaRuP", "space_group": "P2_13", "property": "optical response and colour of a metal", "method": {"name": "r²SCAN", "program": "dft", "known_error": "In our tests on 21 metals, its reflectance near 633 nm missed the measured one by 4 percentage points in the median, but by 19 to 28 in copper, TiN and AuAl₂, and in an earlier test by 38 in VN."}, "notes": ["The spectrum is that of independent particles, without local fields or spin–orbit coupling. The free electrons' damping isn't calculated, but taken as 0.1 eV. The transitions between bands are smeared by 0.1 eV, and their lifetimes, which would smooth peaks and dips, are left out.", "A reflectance is a flat surface's at normal incidence, and the colour is that of its mirror reflection in daylight. They and ε are means over polarisations. The film is free-standing and has that mean ε, and the sunlight is AM1.5G. The sphere is far smaller than the wavelength, and a value for a range is a mean over photon energy. The dip is the lowest clear local minimum from 390 to 750 nm, and its place is only rough.", "r²SCAN misplaces the f levels of La, so the transitions from or to them are unreliable.", "The lowest plasmon is taken as the first energy at which ε₁ rises through zero with an ε₂ under 2, or under 5 if that zero is sharp. The strongest peak of energy loss can lie far higher. Over 8 eV ε₁ often grazes zero, so the plasmon can be many eV wide, and another zero could have counted. Its energy hasn't been tested against measurement."], "structure": {"cell": {"a": 6.289}, "sites": [["La", "4a", 0.1173, 0.1173, 0.1173], ["Ru", "4a", 0.4216, 0.4216, 0.4216], ["P", "4a", 0.8352, 0.8352, 0.8352]], "relaxed_in": "r²SCAN", "starting_structure": "a calculated one from the Alexandria database"}, "values": {"unscreened_plasma_energy_of_free_electrons_eV": 2.16, "lowest_plasmon_eV": 14.45, "interband_onset_eV": null, "reflectance_percent": {"450 nm": 51, "550 nm": 56, "633 nm": 58, "650 nm": 59}, "permittivity_at_633_nm": {"ε1": -2.3, "ε2": 23}, "dip_in_reflectance": {"wavelength_nm": 490, "reflectance_percent": 48}, "interband_ε2": {"0.5 eV": 33, "0.75 eV": 27, "1 eV": 29, "1.25 eV": 26, "1.5 eV": 39, "2 eV": 23, "3 eV": 12, "5 eV": 7.9}, "plasmonic_quality_−ε1/ε2_at_633_nm": 0.1, "colour_CIELAB": {"L*": 79, "a*": 2, "b*": 4, "C*": 5}, "sunlight_absorbed_by_an_opaque_piece_percent": 45, "daylight_through_a_10_nm_film_percent": 23, "absorption_of_a_small_sphere_in_water_um2_per_um3": {"400 to 700 nm": 16, "700 to 1350 nm": 3.3}, "mean_interband_ε2_from_800_to_2500_nm": 29}, "ground_state": {"method": "r²SCAN", "program": "dft", "energy_above_hull_meV_per_atom": 109, "magnetic_order": "none"}, "notes_on_the_results": {"notes": ["The mean ε₁ first rises through zero at 0.30 eV, but with an ε₂ of 52 that is too damped to count as a plasmon. The lowest zero that is sharp, or has little loss, is the plasmon at 14.45 eV.", "Up to 8 eV, the mean ε₂ of the transitions between bands has a local peak of 40 at 1.6 eV. It is already over 1 at 0.3 eV, the lowest energy that is looked at, so no onset is given. A clear window, in which it stays under 1 just above the plasmon, is looked for only where the plasmon lies under 5 eV.", "The absorption of a small sphere of it in water has no strong, clear peak between 0.5 and 5 eV, but rises to 50 μm² per μm³ by 5 eV. The sphere's plasmon needs ε₁ near −3.5 and a small ε₂."]}, "run_times": {"this_property": ["r²SCAN single point with independent-particle optics (12 atoms, 250 k-points, 205 bands, k·p interpolation between the k-points): 1.9 min on 4 vCPUs (AMD EPYC)."]}}